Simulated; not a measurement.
{"formula": "In2TeSe2", "space_group": "I4_1md", "property": "point defect", "of": {"defect": "Te vacancy"}, "method": {"name": "r²SCAN+rVV10 supercell at one k-point, searched from several starting structures in PBEsol, corrected for its size, and set against HSE06's band edges", "program": "VASP 6.6.1, with our DFT code for the band edges and the permittivity, and pydefect 0.10.1 for the correction", "known_error": "Seven anion vacancies' levels were 0.6 eV from measured ones on average; formation energies were 0.5 eV off for Schottky and Frenkel pairs, nearly all in halides, and a like calculation of neutral oxygen vacancies was 0.8 eV off."}, "notes": ["Charges from +2 to −2 were calculated, in a supercell of 50 atoms whose images lie 11.4 Å apart. There, at one mean-value k-point, away from Γ, VASP relaxed twelve defect structures with PBEsol, and then, with r²SCAN+rVV10, the best at each charge that the defect held. A relaxation stops, often at its first step in the second functional, once it is predicted to gain under 4 meV more in the first or 8 meV in the second, and that gain is counted. One that runs out of steps may have up to 50 meV left. The size correction (after Kumagai and Oba) uses a static permittivity of 7.5 to 9.4 by axis.", "The remaining notes are on the crystal's structure and ground state.", "The gap in r²SCAN+rVV10 is typically 20 to 30% too narrow, by our tests.", "With spin–orbit coupling a gap in r²SCAN+rVV10 is usually too narrow, so it needn't be nearer the real one than the gap without."], "caution": "Some of these results are doubtful; see the notes after them.", "values": {"stable_charges": null, "transition_levels": null, "formation_energy_with_fermi_level_at_valence_band_top_eV": null, "formation_energy_with_fermi_level_in_mid_gap_eV": null}, "structure": {"cell": {"a": 7.698, "c": 11.441}, "sites": [["In", "8b", 0, 0.2301, 0], ["Te", "4a", 0, 0, 0.5944], ["Se", "8b", 0, 0.2458, 0.2265]], "relaxed_in": "r²SCAN+rVV10", "starting_structure": "a calculated one, made by putting other elements into a structure from the Materials Project or the Crystallography Open Database and relaxing it with the learned potential PET-OMat"}, "ground_state": {"method": "r²SCAN+rVV10", "program": "our DFT code", "energy_above_hull_meV_per_atom": 9, "magnetic_order": "none"}, "notes_on_the_results": {"notes": ["The band edges are HSE06's, by our DFT code, 2.2 eV apart. Aligned by the mean electrostatic potential, HSE06's valence-band top lies 0.25 eV below r²SCAN+rVV10's, and its conduction-band bottom 0.20 eV above r²SCAN+rVV10's, whose gap is 1.76 eV with the supercell's settings. These values leave out spin–orbit coupling, which narrows the ground state's gap by 0.16 eV. Unless it is said below, a deep level stays put while those edges move, so its depth changes by that edge's shift.", "The defect's levels aren't settled, since at a charge of +2 the whole cell rearranged. Started from the same rearrangement, the perfect supercell gains nothing that matters in PBEsol, so the rearrangement is the defect's own, and reaches too far for this cell.", "The study goes on without counting those runs of the defect, so none of the numbers below is settled. That leaves no calculated state at a charge of +2, though one there may be stable. It may lie far lower, so any formation energy below may be far too high, and any charge beyond those that were calculated is a guess. As the Fermi level rises through the gap, the defect's charge goes from 0 to −1, then −2. (0/−1) lies 1.76 eV above the valence-band top and 0.44 eV below the conduction-band bottom. (−1/−2) lies 1.95 eV above the valence-band top and 0.25 eV below the conduction-band bottom.", "At a charge of 0, its 2 nearest In (at first 2.74 Å away) move about 0.45 Å inwards. At a charge of −1, with one unpaired electron and 53% of the atoms' spin on two In, its 2 nearest In (at first 2.74 Å away) move about 0.5 Å inwards. At a charge of −2, its 2 nearest In (at first 2.74 Å away) move about 0.6 Å inwards.", "Formation energy, not settled: 1.34 eV with the Fermi level in mid-gap (1.34 eV at the valence-band top and 0.65 eV at the conduction-band bottom), under the conditions of growth that favour the defect most, with a chemical potential, counted from the element at 0 K, of −0.28 eV for Te, in equilibrium with solid In₂Te₃ from our own calculations and solid In₇Te₁₀ from the Materials Project. Under the conditions that favour it least, it costs 0.26 eV more. These energies put the crystal 9 meV per atom above its competing phases of other formulas, which is within the functional's error, so it is taken as level with them, which narrows the chemical potentials' range or fixes them.", "At a charge of −1 the defect can capture a hole from the valence-band top, which frees 1.76 eV. Its luminescence isn't settled, since its levels aren't, so these numbers are only for information. The atoms then move, by 9.5 amu^½ Å in mass-weighted distance, and give 0.51 eV to phonons, so the emission peaks at 1.25 eV. Of that relaxation, 0.09 eV is the correction for the cell's size, mostly for the ions' polarisation beyond it. The motion and its forces are only those within the cell. By the forces that set off that motion, the phonons' mean energy is 14 meV, and so the Huang–Rhys factor is 37. That makes the band 0.20 eV wide at half its height in the cold, and 0.39 eV at 300 K. The two states' parabolas cross 0.76 eV up, which is the classical barrier to capture without light. Any error in HSE06's gap passes into these energies.", "At a charge of +2 at least one starting structure didn't settle, or rearranged the whole cell, and is left out. That near the conduction-band bottom, and at so high a charge, (−1/−2) may not lie in the gap at all, given the error of the correction for the cell's size.", "These further numbers aren't settled. A state at a charge of +2 isn't counted, since the whole cell rearranged. If it is counted, then by r²SCAN+rVV10's own states, at +2, 0, −1 and −2, (+2/0) lies 0.10 eV above the valence-band top."]}, "run_times": {"this_property": ["Our DFT code, r²SCAN single point, 2 runs (10 atoms): 5 s (3×3×3 k-mesh) and 22 s (5×5×5 k-mesh) on 4 vCPUs.", "Our DFT code, r²SCAN single point with band energies (10 atoms, 3×3×3 k-mesh, bands at 42 k-points): 10 s on 16 vCPUs (Intel Xeon).", "Our DFT code, r²SCAN single point with band energies, 2 runs (10 atoms): 6 s (3×3×3 k-mesh, bands at 3 k-points) and 13 s (75 k-points, bands at 4 k-points) on 4 vCPUs.", "Our DFT code, HSE06 single point with band energies (10 atoms, 3×3×3 k-mesh, bands at 1 k-point): 40 s on 16 vCPUs (Intel Xeon).", "Our DFT code, r²SCAN DFPT Γ-point phonons, permittivity and Born charges with their ground state (10 atoms, 75 k-points, further k-points of its own for the field's response): 46 s on 16 vCPUs (AMD EPYC).", "pydefect, finite-size charge corrections, 13 runs: 2 to 3 s each on 4 vCPUs, summing to 29 s.", "Its runs, timed or not, include those on the perfect crystal, and any on an element, but not those behind its hull of competing phases."]}}